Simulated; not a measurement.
{"material": "amorphous SiO₂/largely crystalline HfO₂ with an oxide layer of 50% Ba and 50% Bi", "family": "dipole layers between amorphous silica and largely crystalline hafnia", "design": {"dopant": "Ba", "codopant": "Bi", "share": 50}, "added_cations_1e14_per_cm2": {"Ba": 3.63, "Bi": 3.63}, "method": "Learned potentials made this structure. NEP89 quenched the two films, and PET-MAD relaxed them, and then, with every mass set to 25 u, melted the middle of the stack at 5000 K, held it at 3200 K for 4.5 ps, cooled it to 1400 K in 9 ps and then to 100 K, and relaxed it. r²SCAN at 500 eV (PAW, Γ point, dipole correction) then relaxed it for up to 12 steps, towards 0.12 eV/Å. Atoms tagged 0 stayed where the potentials put them, and those tagged 2 moved as one body. The undoped stacks' and crystalline oxides' values were calculated beforehand in the DFT code, with the same PAW files. A threshold shift is the vacuum step of a blank, which is the same stack with a layer of HfO₂, less this stack's.", "check_against_measurements": "This method missed its check: for six elements, differences between mean shifts were 0.32 V off, where 0.25 was allowed and predicting no change gives 0.44. That supports a large change's direction, and not its size. The other quantities are unchecked. No measured shift was compared for Ba. No measured shift was compared for Bi.", "limits": "There is no silicon channel, gate metal or fixed charge, and the layer was put at the interface by hand. The potentials have no explicit long-range electrostatics. PET-MAD's energies favour large dipoles more than r²SCAN's do, so it probably exaggerates differences between layers. The slab's free faces can set its gap. The melt's height is fixed by an assumed volume for each oxide, which the added thickness mostly repeats.", "note": "This is one small glass. Its step scatters from glass to glass by 0.6 to 1.2 V, depending on the layer, so only the mean of many is a prediction. A state's shares are as the DFT code divides it among the atoms, and another division would give other shares.", "zero_of_the_shifts": "The blank only adds HfO₂ to HfO₂, which should shift nothing, yet its vacuum step lies 0.26 ± 0.05 V from that of the stack with no layer, for an unknown cause. So the zero of these shifts is unsure by about that much, and those from the blank were mostly more negative than the measured ones.", "threshold_shift_of_all_cells_V": {"mean": -1.156, "standard_error": 0.077, "cells": 127, "mean_from_the_stack_with_no_layer": -0.893}, "r2SCAN": {"vacuum_step_hafnia_less_silica_eV": 0.049, "slab_gap_eV": 2.96, "highest_filled_state_shares": {"O": 0.94, "Si": 0.0, "Hf": 0.04, "Ba": 0.01, "Bi": 0.0}, "lowest_empty_state_shares": {"O": 0.44, "Si": 0.04, "Hf": 0.02, "Ba": 0.01, "Bi": 0.5}, "threshold_shift_V": -1.91, "largest_force_left_eV_per_angstrom": 0.06, "dopants": {"Ba": {"effective_coordination_number": 4.65, "oxygen_bond_angstrom": 2.62, "share_of_its_oxygens_on_Si": 0.5, "share_of_its_oxygens_on_Hf": 0.5}, "Bi": {"effective_coordination_number": 3.52, "oxygen_bond_angstrom": 2.148, "share_of_its_oxygens_on_Si": 0.25, "share_of_its_oxygens_on_Hf": 0.69}}, "Si_O_Si_bridges": 43, "oxygens_on_one_Si": 10, "O_O_bonds": 0}, "structure_from_the_learned_potentials": {"cell_angstrom": [10.5, 10.5, 30.0], "elements": "O O O O Si O Si O O O O O Si O O Si Si Si O Si Si O O O Si O Si O O Si O O O Si O O O O O Si Si O O Si O O O O O Si Si O O O O O O Si Si O Si O O O Si Si O O Si O O Si O Hf Hf O O O O O O O O O O O O Hf O O Hf Hf O O O Hf Hf O O Hf O Hf Hf O Hf Hf Hf Hf O O Hf O Hf O O O O O O O O O O Hf O O O O Hf Hf Hf Hf O O O O Hf O Hf O O Hf O O Ba O O O O O Ba Ba Bi O Bi O Ba O O Bi Bi O", "tags": "010011110010000101000110111100010010000011101100100010111111000110101101212112222211122112221222111211121121112222121111211121222112122222212111111111111111111111", "positions_angstrom": [[7.958, 3.794, 7.795], [6.263, 8.763, 10.186], [5.118, 6.359, 5.495], [9.864, 5.05, 6.244], [2.954, 9.55, 9.749], [0.91, 2.785, 9.987], [3.427, 4.075, 11.116], [7.052, 2.384, 12.055], [9.252, 0.925, 7.946], [0.346, 1.408, 5.813], [4.882, 3.949, 11.793], [6.62, 9.999, 7.809], [1.799, 3.466, 8.757], [5.679, 4.941, 7.584], [5.818, 0.955, 5.636], [10.102, 9.859, 17.029], [1.825, 1.175, 6.491], [6.573, 7.322, 10.814], [1.164, 7.209, 6.702], [4.845, 2.131, 6.186], [5.746, 4.946, 5.951], [6.494, 3.712, 9.86], [8.684, 0.41, 12.607], [1.703, 10.051, 6.496], [1.625, 1.787, 11.063], [2.845, 5.588, 11.424], [7.564, 6.16, 13.202], [6.675, 6.247, 14.507], [5.318, 7.782, 7.824], [0.31, 5.913, 7.276], [3.46, 8.271, 6.15], [2.679, 2.788, 11.822], [8.858, 8.914, 8.975], [5.643, 9.071, 8.758], [8.952, 10.292, 16.031], [2.117, 8.838, 8.575], [7.311, 4.863, 5.486], [4.976, 3.59, 5.434], [1.847, 2.175, 7.779], [2.095, 8.552, 6.976], [9.109, 7.392, 9.481], [10.082, 7.312, 10.755], [7.666, 0.608, 10.178], [9.296, 1.217, 6.317], [7.228, 7.508, 12.278], [3.22, 3.834, 9.503], [4.357, 10.012, 9.076], [9.771, 6.56, 8.301], [7.677, 6.67, 9.826], [6.4, 3.652, 8.268], [5.002, 7.804, 6.224], [8.697, 2.614, 5.741], [9.148, 6.402, 13.572], [8.28, 0.032, 5.767], [10.14, 0.044, 10.398], [3.191, 8.271, 16.983], [3.122, 8.359, 10.868], [8.919, 0.02, 9.285], [7.282, 0.788, 11.779], [0.2, 9.236, 12.813], [6.719, 10.214, 6.172], [3.318, 1.574, 5.913], [5.481, 2.404, 7.697], [0.73, 1.254, 12.313], [10.156, 0.042, 12.034], [8.514, 4.124, 6.298], [2.389, 0.428, 10.466], [6.064, 8.851, 5.547], [6.454, 3.751, 11.462], [7.323, 4.909, 12.186], [1.253, 4.799, 8.008], [3.715, 6.999, 11.667], [6.264, 2.462, 22.742], [8.883, 9.567, 20.439], [7.729, 2.459, 24.134], [0.077, 8.295, 16.908], [10.223, 4.228, 20.927], [1.011, 5.962, 22.745], [1.012, 9.466, 22.742], [1.014, 2.465, 22.751], [8.987, 9.475, 22.544], [3.775, 7.716, 24.501], [7.706, 0.787, 20.703], [0.1, 2.468, 19.013], [4.605, 6.048, 18.765], [6.581, 4.207, 24.564], [3.738, 9.476, 22.545], [1.088, 0.629, 19.119], [4.928, 0.696, 20.854], [3.774, 4.214, 24.511], [5.151, 7.71, 23.035], [7.734, 5.959, 24.133], [5.167, 2.408, 19.022], [1.336, 7.715, 24.554], [8.99, 2.463, 22.552], [5.145, 0.712, 23.034], [4.137, 10.285, 16.844], [3.477, 0.951, 15.433], [7.263, 9.198, 19.347], [10.395, 0.715, 23.036], [9.768, 10.03, 18.647], [5.86, 7.715, 18.896], [3.512, 9.72, 20.402], [6.587, 7.71, 24.56], [3.597, 5.852, 20.477], [6.308, 0.68, 19.163], [7.734, 9.464, 24.13], [3.55, 2.501, 20.255], [10.229, 0.644, 20.877], [1.264, 5.709, 17.047], [2.484, 5.962, 24.13], [6.261, 9.461, 22.745], [2.482, 2.463, 24.139], [9.021, 4.214, 24.508], [5.997, 0.488, 17.103], [1.33, 0.712, 24.563], [2.323, 0.921, 20.771], [6.197, 7.544, 16.971], [4.518, 7.764, 20.822], [7.74, 4.049, 20.559], [9.021, 0.711, 24.509], [0.867, 0.375, 17.004], [4.934, 4.257, 20.813], [8.881, 5.862, 20.463], [6.578, 0.712, 24.56], [1.857, 6.321, 19.561], [3.772, 0.715, 24.507], [1.333, 4.216, 24.566], [10.399, 7.715, 23.032], [8.941, 2.394, 20.309], [1.657, 7.578, 17.949], [10.398, 4.212, 23.04], [9.747, 7.715, 20.832], [8.988, 5.965, 22.548], [9.026, 7.716, 24.501], [3.741, 5.96, 22.548], [2.482, 9.467, 24.129], [3.738, 2.467, 22.553], [5.146, 4.208, 23.039], [3.059, 0.709, 18.415], [6.262, 5.958, 22.749], [1.06, 4.366, 19.296], [4.809, 9.489, 18.864], [9.71, 5.382, 18.682], [7.331, 9.052, 14.629], [2.389, 4.166, 20.852], [2.588, 3.322, 18.56], [4.849, 9.065, 15.152], [3.668, 7.436, 13.178], [6.132, 10.48, 12.495], [3.678, 10.261, 13.234], [1.813, 2.672, 16.185], [0.372, 7.152, 12.609], [1.8, 9.07, 19.43], [9.68, 5.652, 16.536], [5.138, 6.591, 10.948], [7.873, 2.079, 16.058], [7.758, 2.178, 18.605], [7.172, 6.496, 19.775], [4.639, 7.041, 15.614], [6.28, 4.231, 19.022], [9.801, 3.693, 16.025]]}, "structure_after_r2SCAN": {"cell_angstrom": [10.5, 10.5, 30.0], "elements": "O O O O Si O Si O O O O O Si O O Si Si Si O Si Si O O O Si O Si O O Si O O O Si O O O O O Si Si O O Si O O O O O Si Si O O O O O O Si Si O Si O O O Si Si O O Si O O Si O Hf Hf O O O O O O O O O O O O Hf O O Hf Hf O O O Hf Hf O O Hf O Hf Hf O Hf Hf Hf Hf O O Hf O Hf O O O O O O O O O O Hf O O O O Hf Hf Hf Hf O O O O Hf O Hf O O Hf O O Ba O O O O O Ba Ba Bi O Bi O Ba O O Bi Bi O", "tags": "010011110010000101000110111100010010000011101100100010111111000110101101212112222211122112221222111211121121112222121111211121222112122222212111111111111111111111", "positions_angstrom": [[7.958, 3.794, 7.795], [6.281, 8.768, 10.174], [5.118, 6.359, 5.495], [9.864, 5.05, 6.244], [2.958, 9.544, 9.757], [0.914, 2.795, 9.984], [3.453, 4.079, 11.091], [7.087, 2.396, 12.032], [9.252, 0.925, 7.946], [0.346, 1.408, 5.813], [4.904, 3.952, 11.774], [6.62, 9.999, 7.809], [1.799, 3.466, 8.757], [5.679, 4.941, 7.584], [5.818, 0.955, 5.636], [10.353, 10.044, 16.896], [1.825, 1.175, 6.491], [6.602, 7.339, 10.826], [1.164, 7.209, 6.702], [4.845, 2.131, 6.186], [5.746, 4.946, 5.951], [6.498, 3.712, 9.851], [8.708, 0.424, 12.575], [1.703, 10.051, 6.496], [1.641, 1.794, 11.056], [2.87, 5.591, 11.382], [7.619, 6.179, 13.185], [6.753, 6.231, 14.501], [5.318, 7.782, 7.824], [0.31, 5.913, 7.276], [3.46, 8.271, 6.15], [2.694, 2.804, 11.797], [8.858, 8.914, 8.975], [5.643, 9.071, 8.758], [9.2, 10.446, 15.888], [2.117, 8.838, 8.575], [7.311, 4.863, 5.486], [4.976, 3.59, 5.434], [1.847, 2.175, 7.779], [2.095, 8.552, 6.976], [9.126, 7.396, 9.488], [10.13, 7.338, 10.731], [7.685, 0.624, 10.154], [9.296, 1.217, 6.317], [7.266, 7.536, 12.281], [3.233, 3.828, 9.476], [4.357, 10.012, 9.076], [9.771, 6.56, 8.301], [7.698, 6.674, 9.836], [6.4, 3.652, 8.268], [5.002, 7.804, 6.224], [8.697, 2.614, 5.741], [9.214, 6.384, 13.508], [8.28, 0.032, 5.767], [10.163, 0.051, 10.379], [3.43, 8.42, 16.968], [3.139, 8.351, 10.863], [8.931, 0.018, 9.287], [7.303, 0.799, 11.758], [0.224, 9.239, 12.776], [6.719, 10.214, 6.172], [3.318, 1.574, 5.913], [5.481, 2.404, 7.697], [0.737, 1.272, 12.295], [10.179, 0.048, 12.018], [8.514, 4.124, 6.298], [2.392, 0.432, 10.45], [6.064, 8.851, 5.547], [6.481, 3.761, 11.456], [7.342, 4.932, 12.159], [1.253, 4.799, 8.008], [3.745, 6.994, 11.667], [6.507, 2.663, 22.624], [9.152, 9.761, 20.322], [7.971, 2.66, 24.017], [0.336, 8.482, 16.798], [10.464, 4.428, 20.807], [1.254, 6.163, 22.628], [1.254, 9.667, 22.624], [1.256, 2.666, 22.634], [9.229, 9.676, 22.427], [4.018, 7.917, 24.383], [7.959, 0.975, 20.596], [0.362, 2.665, 18.9], [4.836, 6.243, 18.64], [6.824, 4.408, 24.446], [3.981, 9.677, 22.428], [1.342, 0.826, 18.985], [5.179, 0.889, 20.738], [4.016, 4.415, 24.394], [5.394, 7.911, 22.918], [7.976, 6.16, 24.016], [5.455, 2.599, 18.913], [1.579, 7.916, 24.436], [9.232, 2.664, 22.435], [5.388, 0.913, 22.916], [4.405, 10.437, 16.749], [3.753, 1.074, 15.309], [7.526, 9.374, 19.247], [10.638, 0.916, 22.919], [10.018, 10.227, 18.512], [6.111, 7.911, 18.842], [3.762, 9.922, 20.302], [6.829, 7.911, 24.442], [3.841, 6.036, 20.37], [6.577, 0.86, 19.064], [7.976, 9.665, 24.013], [3.829, 2.702, 20.152], [10.488, 0.835, 20.749], [1.548, 5.903, 16.956], [2.726, 6.163, 24.013], [6.503, 9.662, 22.628], [2.725, 2.664, 24.022], [9.264, 4.415, 24.39], [6.267, 0.639, 16.975], [1.572, 0.913, 24.446], [2.589, 1.128, 20.616], [6.423, 7.717, 16.9], [4.784, 7.953, 20.695], [7.986, 4.235, 20.417], [9.263, 0.912, 24.392], [1.096, 0.583, 16.858], [5.195, 4.462, 20.683], [9.138, 6.058, 20.35], [6.821, 0.913, 24.442], [2.088, 6.506, 19.49], [4.014, 0.916, 24.39], [1.575, 4.417, 24.448], [10.641, 7.916, 22.914], [9.199, 2.585, 20.198], [1.871, 7.767, 17.906], [10.64, 4.412, 22.922], [9.999, 7.909, 20.699], [9.231, 6.166, 22.43], [9.268, 7.917, 24.384], [3.983, 6.161, 22.43], [2.725, 9.668, 24.012], [3.981, 2.668, 22.436], [5.388, 4.409, 22.922], [3.299, 0.892, 18.24], [6.505, 6.159, 22.631], [1.325, 4.537, 19.198], [5.069, 9.694, 18.764], [9.972, 5.578, 18.556], [7.49, 9.099, 14.703], [2.644, 4.348, 20.75], [2.87, 3.524, 18.456], [5.004, 9.109, 15.082], [3.673, 7.396, 13.182], [6.154, 10.476, 12.437], [3.752, 10.223, 13.229], [2.164, 2.858, 16.09], [0.44, 7.156, 12.579], [2.048, 9.273, 19.338], [9.99, 5.8, 16.42], [5.17, 6.602, 10.951], [8.162, 2.253, 15.978], [8.039, 2.342, 18.49], [7.416, 6.665, 19.67], [4.799, 7.113, 15.688], [6.54, 4.438, 18.886], [10.147, 3.845, 15.916]]}, "run_times": ["melt and quench of 2 cells with the learned potential PET-MAD, 64 runs (162 atoms): 2,281 to 5,493 s each on 4 vCPUs (AMD EPYC, Intel Xeon).", "r²SCAN relaxation, 128 runs (162 atoms): 98 to 1,058 s each on 16 vCPUs (AMD EPYC, Intel Xeon).", "HSE06 single point, 4 runs (162 atoms): 398 to 1,083 s each on 16 vCPUs (AMD EPYC, Intel Xeon)."]}